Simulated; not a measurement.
{"material": "amorphous SiO₂/largely crystalline HfO₂ with an oxide layer of 50% Gd and 50% Yb", "family": "dipole layers between amorphous silica and largely crystalline hafnia", "design": {"dopant": "Gd", "codopant": "Yb", "share": 50}, "added_cations_1e14_per_cm2": {"Gd": 3.63, "Yb": 3.63}, "method": "Learned potentials made this structure. NEP89 quenched the two films, and PET-MAD relaxed them, and then, with every mass set to 25 u, melted the middle of the stack at 5000 K, held it at 3200 K for 4.5 ps, cooled it to 1400 K in 9 ps and then to 100 K, and relaxed it. r²SCAN in VASP at 420 eV (PAW, Γ point, dipole correction) then relaxed it for up to 12 steps, towards 0.12 eV/Å. Atoms tagged 0 stayed where the potentials put them, and those tagged 2 moved as one body. A threshold shift is the vacuum step of a blank, which is the same stack with a layer of HfO₂, less this stack's. The learned potential is poor for open 4f shells, so it melted Y in place of Gd, and only the DFT relaxation tells the two apart. There Gd is trivalent, with its 4f electrons held in the core, so their levels are left out of the gap. The learned potential is poor for open 4f shells, so it melted Lu in place of Yb, and only the DFT relaxation tells the two apart. There Yb is trivalent, with its 4f electrons held in the core, so their levels are left out of the gap. Our DFT code has no PAW file of Eu, Gd or Yb with 4f in the core, so VASP calculated these cells. The undoped ones are our DFT code's.", "check_against_measurements": "This method missed its check: for six elements, differences between mean shifts were 0.32 V off, where 0.25 was allowed and predicting no change gives 0.44. That supports a large change's direction, and not its size. The other quantities are unchecked. Measured with Gd alone, in other stacks: about −0.35 V from a cap of unknown dose, though +0.11 V without the gate's silicon overlayer (Caraveo-Frescas et al., Applied Physics Letters, 2012). No measured shift was compared for Yb.", "limits": "There is no silicon channel, gate metal or fixed charge, and the layer was put at the interface by hand. The potentials have no explicit long-range electrostatics. PET-MAD's energies favour large dipoles more than r²SCAN's do, so it probably exaggerates differences between layers. The slab's free faces can set its gap. The melt's height is fixed by an assumed volume for each oxide, which the added thickness mostly repeats.", "note": "This is one small glass. Its step scatters from glass to glass by 0.6 to 1.2 V, depending on the layer, so only the mean of many is a prediction. A state's shares are of its weight inside VASP's PAW spheres, and another division would give other shares.", "zero_of_the_shifts": "The blank only adds HfO₂ to HfO₂, which should shift nothing, yet its vacuum step lies 0.26 ± 0.05 V from that of the stack with no layer, for an unknown cause. So the zero of these shifts is unsure by about that much, and those from the blank were mostly more negative than the measured ones.", "threshold_shift_of_all_cells_V": {"mean": -0.424, "standard_error": 0.083, "cells": 128, "mean_from_the_stack_with_no_layer": -0.159}, "r2SCAN": {"vacuum_step_hafnia_less_silica_eV": -1.814, "slab_gap_eV": 3.661, "highest_filled_state_shares": {"Si": 0.01, "O": 0.96, "Hf": 0.01, "Yb": 0.01, "Gd": 0.0}, "lowest_empty_state_shares": {"Si": 0.0, "O": 0.15, "Hf": 0.85, "Yb": 0.0, "Gd": 0.0}, "threshold_shift_V": -0.018, "largest_force_left_eV_per_angstrom": 0.224, "dopants": {"Gd": {"effective_coordination_number": 5.52, "oxygen_bond_angstrom": 2.291, "share_of_its_oxygens_on_Si": 0.45, "share_of_its_oxygens_on_Hf": 0.6}, "Yb": {"effective_coordination_number": 4.61, "oxygen_bond_angstrom": 2.162, "share_of_its_oxygens_on_Si": 0.53, "share_of_its_oxygens_on_Hf": 0.47}}, "Si_O_Si_bridges": 40, "oxygens_on_one_Si": 16, "O_O_bonds": 0}, "structure_from_the_learned_potentials": {"cell_angstrom": [10.5, 10.5, 29.0], "elements": "Si O O O O Si O Si O O O O O O O O Si O O O O Si Si O Si Si Si Si O O O O O O O O O Si O O O Si Si O O O Si O Si Si Si Si O O Si O O O O O O O Si Si O O Si Si O Si O O Hf O O O Hf O O Hf O Hf Hf Hf O O O Hf Hf Hf O O O O O O O O O O O Hf O Hf Hf O O O Hf Hf O Hf O Hf O O O O O Hf Hf O O O O O Hf O O O O Hf Hf O Hf O O O O O O O Hf Hf O O O Yb O O Yb Yb O O O Gd O O Gd Gd Yb O O Gd", "tags": "11111001100110100000000001110111011111111100100110011011011010110000000121211111112121121212121212212222112111111121222221222111221221112222122211111111111111111111", "positions_angstrom": [[2.506, 10.489, 10.854], [6.203, 4.767, 11.493], [8.35, 9.125, 12.99], [2.211, 6.909, 12.644], [4.031, 10.438, 10.302], [8.188, 0.898, 6.656], [1.486, 5.811, 5.008], [3.065, 5.074, 10.333], [3.18, 5.115, 14.245], [5.612, 6.841, 7.004], [10.018, 4.666, 8.267], [7.332, 5.326, 13.886], [0.306, 3.256, 14.158], [2.063, 1.444, 7.627], [8.664, 8.967, 10.308], [3.98, 1.221, 5.679], [5.26, 0.381, 6.25], [0.76, 6.857, 7.323], [5.217, 0.581, 7.85], [10.128, 4.132, 5.76], [8.543, 2.496, 6.983], [6.962, 6.324, 7.802], [1.515, 7.2, 5.917], [6.756, 0.891, 5.844], [4.861, 9.972, 8.958], [3.594, 6.54, 13.554], [0.487, 2.081, 11.072], [5.382, 5.117, 10.126], [9.312, 0.175, 5.682], [2.688, 4.52, 11.749], [7.657, 6.928, 11.83], [3.671, 7.862, 14.538], [3.102, 7.544, 6.13], [2.113, 9.459, 12.123], [2.043, 1.488, 11.282], [4.238, 6.282, 10.389], [6.259, 9.448, 9.577], [10.453, 1.713, 13.884], [1.619, 10.072, 9.593], [0.072, 1.6, 9.523], [6.529, 5.472, 9.079], [4.974, 0.742, 16.333], [1.259, 4.335, 5.721], [4.125, 8.691, 8.265], [1.753, 5.626, 9.525], [7.865, 5.227, 6.937], [2.407, 1.551, 5.997], [10.323, 7.705, 11.826], [1.152, 8.177, 12.632], [0.943, 5.465, 8.144], [9.067, 4.085, 7.016], [7.732, 9.153, 8.991], [9.116, 1.306, 14.751], [0.387, 9.993, 7.546], [8.709, 8.192, 11.746], [1.075, 0.867, 14.725], [1.448, 0.438, 5.301], [0.202, 3.609, 11.304], [10.361, 5.856, 14.581], [7.754, 7.709, 8.235], [10.228, 1.278, 12.329], [8.077, 10.421, 8.001], [6.592, 5.916, 12.57], [7.19, 5.082, 15.502], [0.643, 8.482, 5.364], [5.111, 9.277, 5.925], [0.287, 9.986, 5.923], [4.492, 8.036, 6.808], [2.027, 2.975, 5.263], [0.948, 0.635, 8.548], [1.867, 4.512, 7.224], [5.145, 6.57, 13.009], [8.485, 9.734, 22.454], [6.387, 4.702, 18.304], [4.604, 9.727, 23.94], [0.376, 1.937, 17.965], [9.963, 1.144, 19.803], [3.507, 9.636, 20.301], [8.59, 0.895, 18.211], [3.716, 4.218, 16.03], [8.909, 8.046, 18.342], [4.985, 7.929, 19.888], [0.65, 0.972, 23.551], [2.418, 9.565, 18.424], [7.37, 0.985, 22.171], [9.085, 6.246, 20.232], [8.451, 9.486, 16.238], [5.901, 0.98, 23.565], [7.691, 6.226, 18.541], [3.242, 6.218, 22.46], [7.831, 3.675, 15.995], [1.795, 9.72, 23.978], [6.25, 6.334, 20.119], [4.604, 6.221, 23.942], [3.735, 7.972, 18.248], [1.796, 6.217, 23.979], [8.663, 2.755, 20.26], [7.049, 6.233, 23.992], [1.799, 2.718, 23.978], [3.627, 6.195, 20.214], [4.654, 4.477, 21.977], [0.652, 7.97, 23.556], [4.65, 0.975, 21.979], [0.651, 4.47, 23.554], [2.124, 2.859, 18.697], [5.987, 0.721, 17.653], [4.607, 2.729, 23.934], [5.691, 0.146, 15.004], [4.75, 0.998, 19.84], [2.294, 6.203, 18.312], [0.57, 6.285, 17.174], [7.517, 9.657, 18.4], [3.732, 4.263, 18.26], [10.034, 4.306, 19.953], [9.897, 0.984, 21.967], [3.532, 2.778, 20.364], [9.901, 7.978, 21.972], [4.654, 7.969, 21.982], [9.854, 9.733, 23.925], [5.901, 4.48, 23.567], [8.487, 6.233, 22.46], [7.991, 6.286, 16.342], [7.372, 7.981, 22.174], [7.05, 2.731, 23.987], [7.047, 9.731, 23.984], [8.72, 9.771, 20.274], [5.002, 4.481, 19.829], [3.296, 6.144, 16.608], [2.123, 0.97, 22.163], [9.856, 6.228, 23.933], [0.773, 2.601, 20.301], [8.485, 2.734, 22.456], [3.24, 9.721, 22.461], [1.434, 7.761, 19.277], [10.128, 8.206, 19.9], [5.589, 5.31, 15.798], [9.899, 4.482, 21.971], [2.128, 7.968, 22.17], [7.372, 4.487, 22.176], [2.124, 4.469, 22.165], [0.626, 10.044, 19.38], [9.858, 2.73, 23.927], [5.903, 7.977, 23.569], [3.24, 2.721, 22.456], [6.038, 9.785, 19.835], [1.896, 3.648, 16.681], [4.443, 2.262, 16.089], [10.054, 7.523, 15.826], [1.312, 4.737, 19.244], [0.749, 8.536, 14.156], [0.936, 4.837, 12.848], [7.676, 10.321, 14.478], [3.118, 1.026, 18.568], [5.962, 2.586, 19.697], [4.225, 4.049, 9.638], [4.891, 7.484, 16.364], [3.826, 10.046, 16.598], [1.218, 9.31, 16.719], [10.32, 4.375, 16.141], [2.47, 9.734, 14.845], [7.426, 2.847, 18.083], [6.349, 7.899, 18.058], [8.998, 4.501, 18.247], [10.204, 0.427, 16.555]]}, "structure_after_r2SCAN": {"cell_angstrom": [10.5, 10.5, 29.0], "elements": "Si O O O O Si O Si O O O O O O O O Si O O O O Si Si O Si Si Si Si O O O O O O O O O Si O O O Si Si O O O Si O Si Si Si Si O O Si O O O O O O O Si Si O O Si Si O Si O O Hf O O O Hf O O Hf O Hf Hf Hf O O O Hf Hf Hf O O O O O O O O O O O Hf O Hf Hf O O O Hf Hf O Hf O Hf O O O O O Hf Hf O O O O O Hf O O O O Hf Hf O Hf O O O O O O O Hf Hf O O O Yb O O Yb Yb O O O Gd O O Gd Gd Yb O O Gd", "tags": "11111001100110100000000001110111011111111100100110011011011010110000000121211111112121121212121212212222112111111121222221222111221221112222122211111111111111111111", "positions_angstrom": [[2.572, 10.783, 10.771], [6.299, 5.018, 11.561], [8.58, 9.281, 12.933], [2.507, 7.329, 12.57], [4.086, 10.599, 10.25], [8.188, 0.898, 6.656], [1.486, 5.811, 5.008], [3.052, 5.186, 10.427], [3.798, 5.611, 14.085], [5.612, 6.841, 7.004], [10.018, 4.666, 8.267], [7.639, 5.709, 13.782], [0.414, 3.779, 13.894], [2.063, 1.444, 7.627], [8.801, 9.115, 10.222], [3.98, 1.221, 5.679], [5.26, 0.381, 6.25], [0.76, 6.857, 7.323], [5.217, 0.581, 7.85], [10.128, 4.132, 5.76], [8.543, 2.496, 6.983], [6.962, 6.324, 7.802], [1.515, 7.2, 5.917], [6.756, 0.891, 5.844], [4.861, 9.972, 8.958], [3.96, 7.06, 13.397], [0.506, 2.346, 10.878], [5.394, 5.225, 10.221], [9.312, 0.175, 5.682], [2.507, 4.777, 11.842], [8.018, 7.052, 11.641], [4.009, 8.408, 14.342], [3.102, 7.544, 6.13], [2.268, 9.889, 12.13], [2.11, 1.828, 10.989], [4.233, 6.386, 10.461], [6.266, 9.426, 9.58], [10.685, 2.2, 13.73], [1.636, 10.146, 9.636], [0.039, 1.664, 9.429], [6.476, 5.493, 9.08], [5.368, 1.287, 16.185], [1.259, 4.335, 5.721], [4.125, 8.691, 8.265], [1.784, 5.674, 9.505], [7.865, 5.227, 6.937], [2.407, 1.551, 5.997], [10.597, 7.949, 11.792], [1.403, 8.538, 12.613], [0.943, 5.465, 8.144], [9.067, 4.085, 7.016], [7.749, 9.164, 8.981], [9.399, 1.786, 14.652], [0.387, 9.993, 7.546], [8.96, 8.389, 11.668], [1.385, 1.459, 14.55], [1.448, 0.438, 5.301], [0.114, 3.865, 11.034], [10.591, 6.36, 14.422], [7.754, 7.709, 8.235], [10.39, 1.605, 12.238], [8.077, 10.421, 8.001], [6.853, 6.246, 12.476], [7.592, 5.601, 15.415], [0.643, 8.482, 5.364], [5.111, 9.277, 5.925], [0.287, 9.986, 5.923], [4.492, 8.036, 6.808], [2.027, 2.975, 5.263], [0.948, 0.635, 8.548], [1.867, 4.512, 7.224], [5.529, 7.152, 12.828], [8.98, 10.363, 22.247], [6.844, 5.302, 18.192], [5.099, 10.356, 23.733], [0.689, 2.68, 17.775], [10.401, 1.766, 19.622], [3.95, 10.252, 20.099], [8.975, 1.476, 18.082], [4.179, 4.771, 15.856], [9.34, 8.636, 18.155], [5.421, 8.537, 19.689], [1.145, 1.601, 23.344], [2.861, 10.167, 18.216], [7.865, 1.614, 21.964], [9.54, 6.875, 20.064], [8.77, 10.04, 16.106], [6.397, 1.609, 23.357], [8.107, 6.84, 18.42], [3.737, 6.847, 22.253], [8.264, 4.222, 15.925], [2.29, 10.349, 23.771], [6.695, 6.963, 19.97], [5.1, 6.85, 23.734], [4.17, 8.571, 18.051], [2.292, 6.846, 23.772], [9.128, 3.386, 20.069], [7.545, 6.862, 23.785], [2.295, 3.348, 23.77], [4.076, 6.814, 20.023], [5.15, 5.106, 21.769], [1.148, 8.599, 23.348], [5.146, 1.604, 21.772], [1.147, 5.099, 23.347], [2.565, 3.468, 18.499], [6.348, 1.24, 17.527], [5.102, 3.358, 23.726], [6.098, 0.605, 14.902], [5.191, 1.596, 19.629], [2.728, 6.828, 18.111], [1.015, 6.858, 16.97], [7.91, 10.25, 18.237], [4.173, 4.857, 18.074], [10.511, 4.925, 19.754], [10.392, 1.613, 21.76], [3.982, 3.402, 20.17], [10.397, 8.608, 21.764], [5.15, 8.598, 21.775], [10.35, 10.362, 23.718], [6.396, 5.109, 23.359], [8.983, 6.862, 22.253], [8.354, 6.868, 16.196], [7.868, 8.61, 21.967], [7.545, 3.36, 23.779], [7.542, 10.36, 23.776], [9.189, 10.375, 20.104], [5.429, 5.076, 19.642], [3.727, 6.714, 16.426], [2.619, 1.599, 21.956], [10.351, 6.857, 23.726], [1.229, 3.202, 20.096], [8.981, 3.363, 22.248], [3.736, 10.35, 22.254], [1.87, 8.392, 19.081], [10.564, 8.832, 19.688], [6.016, 5.85, 15.743], [10.394, 5.111, 21.763], [2.623, 8.598, 21.963], [7.867, 5.116, 21.968], [2.619, 5.098, 21.958], [1.02, 10.683, 19.067], [10.353, 3.359, 23.72], [6.398, 8.606, 23.362], [3.735, 3.35, 22.249], [6.476, 10.383, 19.69], [2.365, 4.18, 16.487], [4.897, 2.816, 15.913], [10.316, 8.016, 15.707], [1.779, 5.351, 19.053], [0.999, 9.01, 14.099], [0.651, 5.342, 12.492], [8.033, 10.754, 14.271], [3.519, 1.637, 18.4], [6.391, 3.176, 19.508], [4.23, 4.11, 9.876], [5.336, 8.068, 16.142], [4.177, 10.637, 16.434], [1.64, 9.906, 16.558], [10.759, 4.866, 16.007], [2.803, 10.298, 14.658], [7.917, 3.469, 17.991], [6.77, 8.493, 17.923], [9.438, 5.161, 18.098], [10.572, 0.985, 16.45]]}, "run_times": ["melt and quench of 2 cells with the learned potential PET-MAD, 64 runs (164 atoms): 2,868 to 4,470 s each on 4 vCPUs (AMD EPYC, Intel Xeon).", "r²SCAN relaxation in VASP, 128 runs (164 atoms): 917 to 5,126 s each on 16 vCPUs (AMD EPYC, Intel Xeon).", "HSE06 single point in VASP, 4 runs (164 atoms): 1,371 to 2,022 s each on 16 vCPUs (AMD EPYC, Intel Xeon)."]}